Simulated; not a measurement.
{"formula": "MnSb2F12", "space_group": "P-1", "property": "Bader charges", "method": {"name": "r²SCAN+U+rVV10 (U = 1.7 eV on Mn), with Bader's analysis of the density", "program": "our DFT code", "known_error": "In our tests on over 100 crystals, our DFT code's and VASP's mean charges of an element differed by 0.01 e in the median, and by about 0.3 e at most, in perchlorates, where our DFT code's match a calculation with all the electrons."}, "notes": ["Sites are numbered by element in the order of the structure's list, and are given only where an element's atoms differ by 0.05 e or more.", "A Bader charge is not an oxidation state: in a salt it's usually smaller, and in an alloy it also counts how the atoms share the space.", "Our own script averages the atoms' charges, and gives any maximum of the density on a bond between two like atoms of a non-metal or metalloid to those atoms.", "The values leave out spin–orbit coupling.", "The remaining notes are on the crystal's structure and ground state.", "In our tests on five chlorides and bromides, the gap in r²SCAN with a U was up to 1.5 eV too narrow. We have tested no fluoride, whose gap may be several eV too narrow.", "r²SCAN+U+rVV10 can choose the wrong magnetic order, or give one to a crystal that really has none."], "structure": {"cell": {"a": 4.988, "b": 5.497, "c": 8.547, "alpha": 74.42, "beta": 89.86, "gamma": 63.13}, "sites": [["Mn", "1a", 0, 0, 0], ["Sb", "2i", 0.2569, 0.5153, 0.7292], ["F", "2i", 0.0337, 0.2583, 0.4536], ["F", "2i", -0.0037, 0.7292, 0.8657], ["F", "2i", 0.0652, 0.2728, 0.7939], ["F", "2i", 0.4473, 0.7431, 0.7125], ["F", "2i", 0.4737, 0.7334, 0.0646], ["F", "2i", 0.4651, 0.7369, 0.3706]], "relaxed_in": "r²SCAN+U+rVV10 (U = 1.7 eV on Mn)", "starting_structure": "a measured one from the Crystallography Open Database"}, "values": {"mean_charges_e": {"Mn": 1.71, "Sb": 3.4, "F": -0.71}, "charges_of_unlike_sites_e": {"F1": -0.67, "F2": -0.74, "F3": -0.74, "F4": -0.68, "F5": -0.75, "F6": -0.68}, "mean_basin_volumes_Å3": {"Mn": 9.9, "Sb": 8.3, "F": 14.4}}, "ground_state": {"method": "r²SCAN+U+rVV10", "program": "our DFT code", "energy_above_hull_meV_per_atom": 0, "magnetic_order": "antiferromagnetic"}, "notes_on_the_results": {"notes": ["The remaining notes are on the crystal's structure and ground state.", "Its volume ends 7% smaller than in the measured structure from which it began. The calculation leaves out thermal and zero-point expansion."]}, "run_times": {"this_property": ["Our DFT code, r²SCAN+U+rVV10 single point with Bader charges (30 atoms, 120 k-points, spin-polarised): 85 s on 16 vCPUs (AMD EPYC)."]}}